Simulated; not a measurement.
{"formula": "YInF6", "space_group": "Fm-3m", "property": "band gap under pressure", "method": {"name": "r²SCAN, from cells of slightly less and more volume with the shape and atoms relaxed, at 0 K", "program": "dft", "known_error": "In our tests of r²SCAN on nine mostly stiff crystals without moments, the gap's dE/d ln V was on average 1.0 eV from the measured one and its dE/dP 7 meV per GPa, though a soft crystal's error per GPa can be many times that."}, "notes": ["The remaining notes are on the crystal's structure and ground state.", "The gap of a halide in r²SCAN is typically 25 to 35% too narrow, by our tests."], "structure": {"cell": {"a": 8.488}, "sites": [["Y", "4a", 0, 0, 0], ["In", "4b", 0.5, 0.5, 0.5], ["F", "24e", 0.2558, 0, 0]], "relaxed_in": "r²SCAN", "starting_structure": "a calculated one from the Alexandria database"}, "values": {"gap_slope_with_pressure_meV_per_GPa": 79.6, "gap_slope_with_log_volume_eV": -6.87, "least_direct_gap_slope_with_log_volume_eV": -6.87, "hydrostatic_bulk_modulus_GPa": 86.3}, "ground_state": {"method": "r²SCAN", "program": "dft", "energy_above_hull_meV_per_atom": 53, "band_gap_eV": 6.89, "magnetic_order": "none"}, "notes_on_the_results": {"notes": ["With 2% less and more volume (steps of 0.02 in ln V), and the shape and atoms relaxed, the pressure changes by +1.80 and −1.65 GPa, which is a bulk modulus of 86.3 GPa.", "The r²SCAN gap changes by +136 meV when squeezed and by −139 meV when stretched, so dE/d ln V is −6.87 eV and dE/dP is 79.6 meV per GPa.", "The gap stays direct, so the least direct gap has nearly the same slope."]}, "run_times": {"this_property": ["r²SCAN relaxation in a fixed cell, 3 runs (8 atoms, 6×6×6 k-mesh): from 6 s (1 step) to 9 s (3 steps) on 4 vCPUs (AMD EPYC), summing to 23 s.", "r²SCAN single point with band energies, 3 runs (8 atoms, 4×4×4 k-mesh, bands at 22 k-points): 6 to 8 s each on 4 vCPUs (AMD EPYC), summing to 20 s.", "Together these used 2.9 vCPU-minutes."]}}